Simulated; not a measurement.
{"formula": "YAgZn", "space_group": "C2/m", "property": "relaxed structure and formation energy", "method": {"name": "r²SCAN", "program": "dft", "known_error": "On alloys and other crystals with few anions or none in our tests, it missed measured formation enthalpies by 0.05 eV per atom and volumes by 1.5% on average. Its competing phases and elements may have used any of our builds. Put on one zero, their energies agreed within 0.13 meV per atom in nine of ten, but about one magnetic run in fifty ended in another state."}, "notes": ["A learned potential took the relaxation's first steps, and DFT finished it. No distortion of lower symmetry was looked for, except any that an order of spins or orbitals brings, so the crystal may be unstable against one.", "The hull is built from a list of measured and predicted phases of these elements, in the same method. Most of those were relaxed by a learned potential and then loosely by DFT, which in a few left the potential's cell as it was.", "In our tests the cohesive energies of 22 transition metals missed by 0.4 eV per atom on average, and a compound carries its elements' errors in proportion.", "The states at the Fermi level are averaged over about 0.1 eV.", "The formation energy is relative to hcp Y (ferromagnetic in r²SCAN, unlike the real metal; the moments lower that metal by about 40 meV per Y atom), fcc Ag and hcp Zn."], "structure": {"cell": {"a": 10.13, "b": 4.597, "c": 7.087, "beta": 130.85}, "sites": [["Y", "4i", 0.0405, 0, 0.2907], ["Ag", "4i", 0.329, 0, 0.2767], ["Zn", "4i", 0.3383, 0, 0.8812]], "relaxed_in": "r²SCAN", "before_relaxation": {"source": "a calculated one from the Alexandria database", "space_group": "C2/m", "cell": {"a": 10.342, "b": 4.63, "c": 7.016, "beta": 130.61}, "sites": [["Y", "4i", 0.0355, 0, 0.287], ["Ag", "4i", 0.3276, 0, 0.2839], ["Zn", "4i", 0.3393, 0, 0.878]]}}, "values": {"formation_energy_eV_per_atom": -0.352, "energy_above_hull_meV_per_atom": 32, "cohesive_energy_eV_per_atom": 3.17, "band_gap_eV": 0.0, "states_at_fermi_level_per_eV_per_atom": 0.65, "unenhanced_sommerfeld_coefficient_mJ_per_K2_per_mol_of_atoms": 1.53, "density_g_per_cm3": 6.97, "volume_Å3_per_atom": 20.8, "magnetic_order": "none", "dimensions_of_bonding": 3, "is_polar": false, "nearest_neighbours_Å": {"Zn–Zn": 2.52, "Ag–Zn": 2.63, "Y–Ag": 2.99}, "neighbours": {"Y": "6 Ag at 2.99 to 3.34 Å, 6 Zn (4 at 3.18 and 2 at 3.20 Å) and 2 Y at 3.56 and 3.64 Å", "Ag": "3 Zn (2 at 2.63 and 1 at 2.87 Å), 1 Ag at 2.77 Å and 6 Y at 2.99 to 3.34 Å", "Zn": "1 Zn at 2.52 Å, 3 Ag (2 at 2.63 and 1 at 2.87 Å) and 6 Y (4 at 3.18 and 2 at 3.20 Å)"}, "lowest_mixture_of_other_formulas": [{"formula": "YAg2", "space_group": "I4/mmm", "share_of_atoms": 0.5, "formation_energy_eV_per_atom": -0.315, "structure_is_from": "the Materials Project"}, {"formula": "YZn2", "space_group": "Imma", "share_of_atoms": 0.5, "formation_energy_eV_per_atom": -0.453, "structure_is_by_analogy": true}], "energy_above_that_mixture_meV_per_atom": 32}, "notes_on_the_results": {"notes": ["Another structure of this formula, one built by analogy with a form of YMgAg, in space group P-62m, lies 25 meV per atom above the crystal.", "No lower state came from starting with parallel or opposed spins."]}, "run_times": {"relaxation_and_ground_state": ["The learned potential PET-MAD, first guess at the structure, which DFT may not use (6 atoms): 9 s on 4 vCPUs (Intel Xeon).", "r²SCAN single point, 10 runs (6 atoms): from 15 s (288 k-points, light settings) to 42 s (288 k-points, spin-polarised, light settings) on 4 vCPUs (Intel Xeon), summing to 4.2 min.", "r²SCAN single point, 4 runs (12 atoms, 144 k-points, spin-polarised, light settings): 8 to 39 s each on 16 vCPUs, summing to 69 s.", "r²SCAN relaxation, 2 runs (6 atoms): 13 s (768 k-points, 6 steps) and 22 s (288 k-points, 10 steps) on 16 vCPUs.", "r²SCAN single point with band energies (6 atoms, 360 k-points, bands at 472 k-points): 13 s on 16 vCPUs (Intel Xeon).", "Together these used 49 vCPU-minutes."]}}